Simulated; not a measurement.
{"formula": "Mg2Ni3Sn3", "space_group": "P6_3/mcm", "property": "Bader charges", "method": {"name": "r²SCAN, with Bader's analysis of the density", "program": "our DFT code", "known_error": "In our tests on over 100 crystals, our DFT code's and VASP's mean charges of an element differed by 0.01 e in the median, and by about 0.3 e at most, in perchlorates, where our DFT code's match a calculation with all the electrons."}, "notes": ["A Bader charge is not an oxidation state: in a salt it's usually smaller, and in an alloy it also counts how the atoms share the space.", "Our own script averages the atoms' charges, and gives any maximum of the density on a bond between two like atoms of a non-metal or metalloid to those atoms.", "Electrons between the atoms, as in an electride, count as an atom's unless the density has a maximum there.", "The values leave out spin–orbit coupling."], "structure": {"cell": {"a": 7.568, "c": 5.601}, "sites": [["Mg", "4d", "1/3", "2/3", 0], ["Ni", "6g", 0.3707, 0, 0.25], ["Sn", "6g", 0.7148, 0, 0.25]], "relaxed_in": "r²SCAN", "starting_structure": "a calculated one from the Alexandria database"}, "values": {"mean_charges_e": {"Mg": 1.58, "Ni": -0.98, "Sn": -0.07}, "mean_basin_volumes_Å3": {"Mg": 5.7, "Ni": 18.5, "Sn": 24.0}}, "ground_state": {"method": "r²SCAN", "program": "our DFT code", "energy_above_hull_meV_per_atom": 119, "magnetic_order": "none"}, "run_times": {"this_property": ["Our DFT code, r²SCAN single point with Bader charges (16 atoms, 441 k-points): 83 s on 4 vCPUs (Intel Xeon)."]}}